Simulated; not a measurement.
{"formula": "SrCa2Se3", "space_group": "Immm", "property": "orbital make-up of the electronic states", "method": {"name": "r²SCAN+rVV10, with Löwdin's projections of the states", "program": "our DFT code", "known_error": "In our tests on 61 crystals, our DFT code and VASP agreed within 0.05 eV on a centre and 1 point on a share nine times in ten, but another choice of orbitals often changes a share by 10 to 60% of itself, and typically moves a centre by 0.1 eV, or by 0.3 for an early metal's d and 0.7 for a metal's p."}, "notes": ["Our DFT code projects the states on free atoms' orbitals, made orthogonal by Löwdin's method, and our own script averages over energy, so counts and shares are approximate.", "A shell's centre is the mean energy of the middle 80% of its filled states, over all its element's atoms, and its marks are the means around their 10% and 90% points. Its count includes its share of the bonds, so a formally empty shell has one too.", "Energies are from the valence-band top, and states are counted down to −17 eV. A shell may have gaps between its marks, so its centre is a mean and needn't be a level. Weight in a distant band can pull a mark far out, and the centre too.", "The shares of the highest filled and the lowest empty state are means over any states that are degenerate with them. Those within 0.3 eV can differ, since a flatter band nearby can outweigh that state.", "The rest of the states lies in shells that aren't named, such as most elements' outer s, or in no orbital, as between the atoms. Most metals' empty p shells aren't projected on, so their neighbours' counts and shares take in part of that weight.", "The empty d shells of Sr and Ca are projected on for the shares, and not for the counts.", "The d shells of Sr and Ca are wide enough to take in part of the neighbours' states, so their weight in the filled states can be too high.", "These states are calculated without spin–orbit coupling, which would split Se 4p.", "The remaining notes are on the crystal's structure and ground state.", "The gap in r²SCAN+rVV10 is typically 20 to 30% too narrow, by our tests."], "caution": "The crystal's structure or ground state is in some doubt; see the notes after the results.", "structure": {"cell": {"a": 4.253, "b": 6.04, "c": 12.774}, "sites": [["Sr", "2a", 0, 0, 0], ["Ca", "4i", 0, 0, 0.3337], ["Se", "2d", 0.5, 0, 0.5], ["Se", "4j", 0.5, 0, 0.174]], "relaxed_in": "r²SCAN+rVV10", "starting_structure": "a calculated one from the Alexandria database"}, "values": {"filled_shells": {"Se 4p": {"electrons_per_atom": 5.4, "centre_eV": -1.42, "lower_mark_eV": -2.5, "upper_mark_eV": -0.7}}, "shares_within_0.3_eV_of_the_valence_band_top_percent": {"Se 4p": 94, "Ca 3d": 3, "Sr 4d": 2, "the rest": 1}, "shares_within_0.3_eV_of_the_conduction_band_bottom_percent": {"Ca 3d": 58, "Sr 4d": 36, "Se 4p": 2, "the rest": 4}, "shares_of_the_highest_filled_state_percent": {"Se 4p": 99, "the rest": 1}, "shares_of_the_lowest_empty_state_percent": {"Ca 3d": 58, "Sr 4d": 37, "the rest": 4}}, "ground_state": {"method": "r²SCAN+rVV10", "program": "our DFT code", "energy_above_hull_meV_per_atom": 15, "magnetic_order": "none"}, "notes_on_the_results": {"notes": ["The remaining notes are on the crystal's structure and ground state.", "Another structure of this formula, one from OQMD in space group P-3m1, lies 5 meV per atom below the crystal."]}, "run_times": {"this_property": ["Our DFT code, r²SCAN+rVV10 single point with density of states, 2 runs (6 atoms, 6×6×6 k-mesh, 14×14×14 k-mesh for the density of states): 19 to 20 s each on 16 vCPUs (AMD EPYC).", "Of these, the runs added for the analysis of the shells (methods run: r²SCAN+rVV10) used 5.1 vCPU-minutes.", "Of these, the runs added for the analysis of the band edges (methods run: r²SCAN+rVV10) used 5.3 vCPU-minutes.", "A calculation may also rest on runs that weren't added for it."]}}